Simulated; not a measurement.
{"defect": "a dangling bond on Ge, backed by two Si and one Ge", "passivant": "B in place of the Ge", "place": "0.9 Å into the Si₀.₅Ge₀.₅ from interface 1, relaxed Si₀.₅Ge₀.₅(001) under SiO₂", "stack": "SiO₂ on relaxed Si₀.₅Ge₀.₅(001)", "series": ["one dangling bond's passivants (at H106, a dangling bond on Ge, backed by two Si and one Ge) in a stack of SiO₂ on relaxed Si₀.₅Ge₀.₅(001), by the passivant"], "model": "The clean cell has 212 atoms and is 11.1 × 11.1 Å in the plane. It repeats 18 Å of Si₀.₅Ge₀.₅ and 12 Å of amorphous SiO₂, with no vacuum. In the plane the Si₀.₅Ge₀.₅ has r²SCAN's lattice constant (a = 5.550 Å). The alloy is ordered, but its atoms that bond to the film's anions are all Si, and those that bear H are Ge. Its band edges are those of a 16-atom cell, which in r²SCAN lay within 0.06 eV (about 10% of the gap) of the mean of six random 64-atom ones. The film is one small, fully bonded network of about 2.2 g/cm³, which stands in for the glass. The channel's atoms with one, two and three bonds to O number 5, 2 and 1 at interface 1, and 4, 3 and 2 at interface 2. The cell is one of 48 networks that were annealed by switching bonds under a model of springs, with four H atoms on chosen sorts of site. The learned potential PET-MAD relaxed the lowest, and r²SCAN chose among eight for a low energy, a clean gap, a small field in the channel and a usual density. The cell was aged until 47 anneals and pushes with PET-MAD proposed nothing that r²SCAN put 0.01 eV lower. r²SCAN then relaxed its atoms and its period. A real interface has many local structures, and this is only one.", "method": "Plane-wave PAW DFT in our DFT code, with waves that fade out about a cutoff of 510 eV and end at 561, the one k-point (¼, ¼, ¼) and 0.01 eV of Gaussian smearing. The meta-GGA r²SCAN and the screened hybrid HSE06 each relaxed all the atoms, at a fixed lattice. The learned potential PET-MAD, which knows no charge, relaxed 10 starts of the bare defect and 16 with the passivant, and proposed their forms. Rough neutral single points, and then the relaxed states' orbitals, suggested which charges could be stable with the Fermi level between about -1.6 and 2.5 eV on HSE06's scale below. No charge past ±4 was tried, nor past ±2 in a cell that differs from the clean one only by an O atom or an added H. r²SCAN relaxed the likeliest forms, and any that were built by rule, with the charge +3, +2, +1, 0 or −1 when bare and 0, −1 or −2 with the passivant. HSE06 relaxed the lowest of them, and further starts. Each charge's lowest state was then solved again with a free spin and a search for lower electronic states. A charge counts only if it stays at the defect, and its periodic images are removed by this study's own solution of Komsa and Pasquarello's model for layered dielectrics. The single points are only of the charges that HSE06 holds. So small a cell can't show a shallow level. A layer's band edges are calculated apart, in the same functional on a k-mesh, and lined up by the potential at its inner atoms. They are the bulk material's, and lack a thin layer's confinement, though a monolayer's are those of the lone sheet. A crystal's have r²SCAN's shift from spin–orbit coupling, which nothing else has, and a glass's lie in the tails of its bands. No energy has vibrations or temperature.", "known_errors": "Against 10 measured activation energies of H₂'s reaction with dangling bonds and of the H's loss, with zero-point terms, HSE06 was 0.35 eV off on average (16% of their size). That missed our marks, but beat predicting no change between like cases. The others' mean misses were: HISS 0.36 eV (17%), r²SCAN 0.39 eV (18%). At the Si and Ge of a channel, its barriers counted from H₂ in the gas were on average 0.33 eV too low (21%), and its energies to free an H atom 0.48 eV too high (18%). Some of the measured barriers count from H₂ dissolved in the oxide, which could move that first error by 0.1 eV (6%) either way. Those are all in Si, SiGe, SiC or SiO₂, and no other material's, passivant's or step's energy was checked. r²SCAN's anharmonic X–H stretches were on average 2.6% from 12 measured ones, some of them on free surfaces. That failed our check, as it did no better between like cases than predicting no change. Against 10 measured levels of dangling bonds at Si and SiC under SiO₂, HSE06 was 0.58 eV off on average (28% of the gap). That failed our check, as it did no better between like cases than predicting no change. On Si its +1/0 levels were on average 0.31 eV too low (28%), and its 0/−1 levels 0.13 eV too high (12%). On SiC those of a C adatom over a second-layer C, which may not be the measured centre, were 2.01 eV too high (62%). Against 46 measured levels of main-group defects in bulk crystals, placed in the middle of such stacks' channels, HSE06 gave a value for 43, and was 0.13 eV off on average (7% of the gap). That missed our marks, but beat predicting no change between like cases. Against 24 measured levels of transition metals placed likewise, HSE06 was 0.18 eV off on average (13% of the gap). That passed our check. Against 9 measured levels in insulators, which are less surely assigned, HSE06 gave a value for 7, and was 0.54 eV off on average (8% of the insulator's calculated gap), mostly too low. That missed our marks, but beat predicting no change between like cases. Against 36 measured valence offsets at insulators, HSE06 was 0.73 eV off on average (36% of their size), mostly too low. That missed our marks, but beat predicting no change between like cases. HSE06's isotropic hyperfine couplings were a median of 22% from 9 measured ones. That missed our marks, but beat predicting no change between like cases. This stack's HSE06 barrier for electrons from Si₀.₅Ge₀.₅ into amorphous SiO₂, as a mean over its interfaces, is 0.82 eV (27%) under one laboratory's measurement. A 4×4 k-mesh moved r²SCAN's formation energies of seven defects by up to 0.03 eV (about 1%) in a stack on Si that is 12 Å wide, and a Si vacancy's by 0.18 eV (about 5%) in one of 11 Å. The search for forms had one round unless the method says two, and it can miss a lower one, above all in a glass. After one round, a harder search put some charge over 0.1 eV lower in r²SCAN in 18 of 70 random defects, by 0.55 eV on average (19% of those formation energies) and up to 1.3. After two, a third round did so in 8 of 50 others, by 0.47 eV on average (23% of those formation energies) and up to 1.0. A state with fewer than two unpaired electrons had our DFT code's light search for lower electronic states, and its standard one lowered none of 180 such states. In 139 defects, VASP's r²SCAN levels on the same structures differed by 0.02 eV on average (0.8% of the first layer's HSE06 gap). In 73 cases drawn at random, a wider search from another seed found a passivated form over 0.1 eV lower in r²SCAN for 21, by up to 3.44 eV (74% of its binding energy). In 69 cases, VASP's r²SCAN binding energy on the same structures differed by 0.03 eV on average (0.5%).", "notes": ["Bare: At a level outside the gap of Si₀.₅Ge₀.₅, one of the two charges would in time give its carrier to those bands. It stays at the defect here, since this thin cell's gap is wider or its own atoms hold it."], "conventions": "Edges, levels and orbitals count from each functional's own valence edge of Si₀.₅Ge₀.₅, where that layer comes nearest to the bare defect. A built-in field makes that edge vary with depth, which moves any energy that changes the charge. A binding energy is what it takes to remove the passivant, and a reaction energy is negative where passivation gives energy off. A solid element has its r²SCAN structure, a dense k-mesh, and no spin unless it's Cr, Mn, Fe, Co or Ni. An energy at an edge or at mid-gap has the Fermi level there in Si₀.₅Ge₀.₅, and each defect in its lowest held charge. Atoms keep their numbers in the clean stack, added ones follow those, and z runs across the layers. Each near atom is at its periodic image nearest the defect, so a bond may cross the cell's edge. An IAO charge is an atom's charge in our DFT code's intrinsic atomic orbitals.", "band_edges_eV": {"HSE06": {"Si₀.₅Ge₀.₅": {"valence": 0.0, "conduction": 0.93}, "amorphous SiO₂": {"valence": -4.28, "conduction": 3.19}}, "HISS": {"Si₀.₅Ge₀.₅": {"valence": 0.0, "conduction": 1.18}, "amorphous SiO₂": {"valence": -4.83, "conduction": 3.71}}, "TASK": {"Si₀.₅Ge₀.₅": {"valence": 0.0, "conduction": 0.9}, "amorphous SiO₂": {"valence": -4.03, "conduction": 4.47}}, "r²SCAN": {"Si₀.₅Ge₀.₅": {"valence": 0.0, "conduction": 0.6}, "amorphous SiO₂": {"valence": -3.65, "conduction": 2.71}}, "G₀W₀ from HSE06, in the bulk crystal, on HSE06's scale, with no like correction to the defect's levels": {"known_error": "G₀W₀'s edges aren't shown to be better than the hybrids'. It has no vertex terms or vibrations, its gap of Si is 1.41 eV, or 26% over the 1.12 measured at room temperature, and a start from r²SCAN made seven crystals' gaps 6 to 15% narrower.", "Si₀.₅Ge₀.₅": {"valence": -0.55, "conduction": 0.62}}}, "reaction_energy_at_mid-gap_eV": {"exchanging atoms with α-rhombohedral B and Ge": {"HSE06": 0.95, "HISS": 0.84, "r²SCAN": 0.94}}, "effect on the gap of Si₀.₅Ge₀.₅": {"bare, it has a deep level in the gap; with the passivant, it has a deep level in the gap": ["HSE06", "HISS", "TASK", "r²SCAN"]}, "lowest_held_charges_as_the_Fermi_level_rises_through_that_gap": {"bare": {"HSE06": ["0", "−1"], "HISS": ["0", "−1"], "TASK": ["0", "−1"], "r²SCAN": ["0", "−1"]}, "passivated": {"HSE06": ["0", "−1"], "HISS": ["0", "−1"], "TASK": ["0", "−1"], "r²SCAN": ["0", "−1"]}}, "charge_transition_levels_eV": {"bare": {"+1/0": {"HSE06": -0.4, "HISS": -0.32, "TASK": -0.67}, "0/−1": {"HSE06": 0.3, "HISS": 0.6, "TASK": 0.15, "r²SCAN": 0.09}}, "passivated": {"0/−1": {"HSE06": 0.53, "HISS": 0.76, "TASK": 0.37, "r²SCAN": 0.24}}}, "agreement_of_the_functionals": {"all_give_the_reaction_with_the_elements_one_sign": true}, "bare_at_mid-gap_in_HSE06": [{"charge": "−1", "net_spin_moment_mu_B": 0, "atoms": [{"atom": "Ge102", "bonds_angstrom": {"Si105": 2.451, "Si94": 2.457, "Ge91": 2.526}, "bond_angles_degrees": [95.3, 95.3, 102.4], "iao_charge": -0.31, "iao_charge_in_the_clean_stack": -0.05}], "largest_move_of_a_host_atom_angstrom": {"within 5 Å": 0.46, "beyond": 0.05}, "localised_orbitals": [{"eV": -0.18, "spin": "both", "filling": 1.0, "share_on_the_near_atoms": 0.66, "largest_shares": {"Ge102": 0.39, "Si94": 0.08}}], "included_correction_for_periodic_images_eV": 0.05}], "passivated_in_HSE06": [{"charge": "0", "net_spin_moment_mu_B": 0, "atoms": [{"atom": "B213", "bonds_angstrom": {"Si94": 2.052, "Si105": 2.061, "Ge91": 2.115}, "bond_angles_degrees": [115.6, 116.3, 124.2], "iao_charge": -0.43}], "new_bonds_angstrom": {"Ge91–B213": 2.12, "Si94–B213": 2.05, "Si105–B213": 2.06}, "largest_move_of_a_host_atom_angstrom": {"within 5 Å": 0.4, "beyond": 0.17}, "localised_orbitals": [{"eV": 0.78, "spin": "both", "filling": 0.0, "share_on_the_near_atoms": 0.75, "largest_shares": {"B213": 0.43}}], "included_correction_for_periodic_images_eV": 0.0, "near_atoms_angstrom": {"B213": [0.0, 0.0, 0.0], "Si94": [-1.05, -1.35, -1.14], "Si105": [-0.69, 0.82, 1.76], "Ge91": [1.48, 1.12, -1.01], "O143": [-1.85, 1.72, 1.09], "O209": [0.34, 1.86, 2.47], "O150": [-1.43, 0.01, 2.98], "O158": [2.54, 0.57, 2.42], "Si85": [-2.52, -0.05, -2.52], "Ge88": [0.18, 2.5, -2.64], "Si101": [-2.29, -2.89, 0.13], "Si103": [-2.56, 2.84, 0.18], "Ge86": [0.22, -2.89, -2.53], "O212": [-1.07, -3.55, 1.04], "Si81": [2.99, -0.2, -2.45], "Si113": [1.92, 2.03, 2.72], "Si99": [2.38, 3.17, 0.03]}}, {"charge": "−1", "net_spin_moment_mu_B": 1, "atoms": [{"atom": "B213", "bonds_angstrom": {"Si105": 2.007, "Si94": 2.009, "Ge91": 2.093}, "bond_angles_degrees": [114.3, 115.5, 123.9], "iao_charge": -0.76}], "new_bonds_angstrom": {"Ge91–B213": 2.09, "Si94–B213": 2.01, "Si105–B213": 2.01}, "largest_move_of_a_host_atom_angstrom": {"within 5 Å": 0.41, "beyond": 0.17}, "hirshfeld_spins": {"B213": 0.48, "Si105": 0.08, "Si94": 0.08}, "hyperfine_couplings_MHz": [{"atom": "B213", "isotope": "B-11", "isotropic": 64.1, "principal_values": [32.3, 33.1, 127.0]}, {"atom": "Si85", "isotope": "Si-29", "isotropic": -61.9, "principal_values": [-69.3, -59.5, -57.1]}, {"atom": "Si105", "isotope": "Si-29", "isotropic": 50.6, "principal_values": [45.4, 51.4, 54.9]}, {"atom": "Si94", "isotope": "Si-29", "isotropic": 44.8, "principal_values": [42.6, 44.1, 47.8]}], "localised_orbitals": [{"eV": 0.38, "spin": "up", "filling": 1.0, "share_on_the_near_atoms": 0.78, "largest_shares": {"B213": 0.45}}], "included_correction_for_periodic_images_eV": 0.04}], "charges_tried_and_not_held_with_the_passivant": {"HSE06": {"−2": "an electron lay in the stack's own empty states, wholly or in part"}, "r²SCAN": {"−2": "an electron lay in the stack's own empty states, wholly or in part"}}, "run_times": ["r²SCAN relaxation in our DFT code, 10 runs (211 to 212 atoms): 49 to 766 s each on 16 vCPUs (AMD EPYC, Intel Xeon).", "search of the defect's forms with the learned potential PET-MAD, 2 runs (211 atoms): 143 to 202 s each on 16 vCPUs (AMD EPYC, Intel Xeon).", "r²SCAN single point with a search for lower states in our DFT code, 7 runs (211 to 212 atoms): 142 to 864 s each on 16 vCPUs (AMD EPYC, Intel Xeon).", "r²SCAN rough single points on the proposed forms in our DFT code, 3 runs (211 atoms): 31 to 114 s each on 16 vCPUs (AMD EPYC, AMD EPYC 9755).", "HSE06 relaxation in our DFT code, 4 runs (211 to 212 atoms): 351 to 678 s each on 16 vCPUs (AMD EPYC, Intel Xeon).", "HSE06 single point with a search for lower states in our DFT code, 4 runs (211 to 212 atoms): 34 to 39 s each on one H100.", "HSE06 single point with a search for lower states in our DFT code, 3 runs (211 atoms): 493 to 1,040 s each on 32 vCPUs (AMD EPYC, Intel Xeon).", "HISS single point with a search for lower states in our DFT code, 4 runs (211 to 212 atoms): 46 to 56 s each on one H200.", "TASK single point with a search for lower states in our DFT code, 4 runs (211 to 212 atoms): 108 to 327 s each on 16 vCPUs (AMD EPYC, Intel Xeon).", "r²SCAN relaxation in our DFT code, 6 runs (211 atoms): 12 to 15 s each on one H100.", "r²SCAN single point with a search for lower states in our DFT code, 4 runs (211 atoms): 12 to 19 s each on one H100.", "HSE06 relaxation in our DFT code, 3 runs (211 atoms): 15 to 23 s each on one H100.", "HISS single point with a search for lower states in our DFT code, 2 runs (211 atoms): 48 s each on one H100.", "TASK single point with a search for lower states in our DFT code, 2 runs (211 atoms): 12 to 13 s each on one H100."]}